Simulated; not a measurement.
{"step": "SiH2I2* → SiH2I* + I*", "face": "CoSi(100)", "about": "Part of a network of reactions for the thermal atomic layer deposition of CoSi on itself. The slab was cut from the crystal at rev-vdW-DF2's lattice (a = 4.419 Å), and is 7.5 Å thick, with its lowest 50% of atoms held and Co and Si outermost. In rev-vdW-DF2 it had the lowest surface energy, by only 1 to 3%, of 29 endings of 6 low-index faces that aren't polar, each in its smallest cell, at chemical potentials midway between those of the film's equilibria with its two neighbouring solids. In rev-vdW-DF2's tests of this slab with Cl, CO and an adatom, a finer k-mesh than the energies' moved an energy of adsorption by up to 0.008 eV (0.5%), a wider cell (where the site was the same) by 0.005 eV (0.3%), and more held layers by 0.01 eV (0.7%), where the percentages are of those energies' mean size. The clean slab has no moment in rev-vdW-DF2, but r²SCAN+rVV10 has a magnetic state that is 20 meV an atom lower, which isn't used.", "method": "Plane-wave PAW DFT in our DFT code. rev-vdW-DF2 made the structures and vibrations, from starts that learned potentials proposed, and r²SCAN+rVV10, optB88-vdW and RPBE are single points on those structures. optB88-vdW is close kin to rev-vdW-DF2, so their agreement shows little, and RPBE has no dispersion, so it binds large fragments too weakly. A star marks what is adsorbed. Each fragment is alone in its cell on a clean face, where a film that grows is crowded and rough. Energies are electronic, with no zero-point energy unless they say so. The slab is Co48Si48, with its lowest 48 atoms held, in a cell of 1.17 nm² by 25 Å, with a dipole correction. Its k-mesh is 2×2 shifted for structures and 3×3 for energies, which are extrapolated from a Gaussian smearing of 0.2 eV. Each energy had a search for lower electronic states. rev-vdW-DF2's also tested for a magnet, and the other methods have spin only where it found one. Wavenumbers are with the slab held still, so by the reduced mass the stretch of a bond to one of its atoms is too low, by up to about half where that atom is much the lighter. Reactants and products are each at their lowest found, and apart, from runs that aren't among those timed here. For a metal complex that any cycle doses, a whole silane, H2, O2, O3 and N2O, that is only among the forms in which it lands from the gas. Free molecules and solids were relaxed in rev-vdW-DF2 too, in cells and meshes of their own, and each method has one cutoff for them and the slab. Atoms count as bonded within 1.22 times the sum of their covalent radii plus 0.1 Å, and hollows of different stacking aren't told apart.", "search": "The learned potential PET-MAD began 18 scans and 40 guesses with the bonds half made, and refined the lowest, which it also tried at 24 other places. Another learned potential climbed from 32 copies of the lowest tops. DFT tried 3 of the lowest paths, and a lower one may exist. Moves between sites and conformers are taken to be faster than the step. One calculator jumped between all these structures, which is the likely cause of any warning on its trajectory's energy.", "known_errors": ["Against 15 barriers of small molecules on Ru, Rh, Ir and NiAl, derived from measurements (three are those of functionals that match molecular beams, one of them RPBE), the mean absolute error was 0.41 eV (46% of the mean size) in rev-vdW-DF2, 0.50 (55%) in r²SCAN+rVV10, 0.35 (39%) in optB88-vdW and 0.16 (18%) in RPBE. On average rev-vdW-DF2 put the 7 from the gas 0.56 eV (77%) too low, the 5 splittings on the surface 0.29 eV (31%) too low and the 3 recombinations 0.28 eV (22%) too high. In rev-vdW-DF2, 29 differences between them of over 0.2 eV (0.87 on average) were 58% off, and 86% had the right sign. So rev-vdW-DF2 missed our pass mark (0.2 eV and 25%, with differences under 50% off and 85% right in sign). RPBE met it. Trends between faces are barely tested. No measured case had a halogen, a precursor or a large ligand, or was on Mo or a silicide.", "A random 162 steps were searched again on PET-MAD alone, about three times as hard and from another seed. In rev-vdW-DF2 its top was over 0.1 eV lower (about 14% of a typical barrier) in 24, and that much higher in 11. Only 10 of the lower ones were converged saddles that lead to the products, and those were at most 0.5 eV lower.", "As a test of the program alone, VASP made r²SCAN+rVV10 single points on the same structures for 1099 steps of smaller fragments without spin. Its barriers differed from our DFT code's by a mean 0.004 eV (0.6% of their mean size), and by at most 0.03."], "outcome": "The top is a saddle that was converged on DFT's forces, with a negative curvature along its mode. DFT relaxations from its two sides gave the structures before and after it. Those could stop at 0.05 eV/Å, so either may be a shelf and no true minimum.", "top_above_the_reactants_eV": {"rev-vdW-DF2": 0.1, "r²SCAN+rVV10": 0.14, "optB88-vdW": 0.09, "RPBE": 0.12, "range": "0.05 eV, 44% of their mean size (0.05 eV without RPBE)"}, "top_above_the_free_molecule_eV": {"rev-vdW-DF2": -2.4, "r²SCAN+rVV10": -2.6, "optB88-vdW": -2.3, "RPBE": -1.1, "range": "1.50 eV, 71% of their mean size (0.30 eV without RPBE)", "signs": "agree"}, "reaction_energy_eV": {"rev-vdW-DF2": -0.47, "r²SCAN+rVV10": -0.58, "optB88-vdW": -0.39, "RPBE": -0.49, "range": "0.19 eV, 39% of their mean size (0.19 eV without RPBE)", "signs": "agree"}, "rates": {"about": "By transition-state theory, at kT/h over the highest in free energy of the top and the two sides, with no tunnelling, diffusion or count of equivalent paths. Where two fragments meet, a constant is per site, and is to be multiplied by both coverages. The adsorbate's atoms vibrate harmonically on a rigid slab, with imaginary modes and those under 50 cm⁻¹ raised to that, which understates the entropy of what is loosely bound.", "°C": [200, 300, 400], "forward": {"rev-vdW-DF2_zero_point_change_to_the_top_eV": 0.0, "rev-vdW-DF2_prefactor_over_the_top_at_300_°C_per_s": "1.5e+12", "log10_rate_constant_per_s": {"rev-vdW-DF2": [11.1, 11.3, 11.4], "r²SCAN+rVV10": [10.7, 11.0, 11.2], "optB88-vdW": [11.2, 11.4, 11.5], "RPBE": [10.9, 11.1, 11.3], "range": [0.5, 0.4, 0.3], "range_without_RPBE": [0.5, 0.4, 0.3]}}, "backward": {"rev-vdW-DF2_zero_point_change_to_the_top_eV": -0.01, "rev-vdW-DF2_prefactor_over_the_top_at_300_°C_per_s": "2.4e+12", "log10_rate_constant_per_s": {"rev-vdW-DF2": [6.4, 7.4, 8.2], "r²SCAN+rVV10": [4.8, 6.1, 7.1], "optB88-vdW": [7.3, 8.2, 8.8], "RPBE": [5.9, 7.1, 7.9], "range": [2.5, 2.1, 1.7], "range_without_RPBE": [2.5, 2.1, 1.7]}}, "from_the_gas": {"about": "Of an ideal gas that is trapped at every collision, and then either leaves or takes this step, on 15 sites a nm².", "collisions_per_site_and_s_at_10_Pa": [4800.0, 4400.0, 4000.0], "log10_chance_per_collision": {"rev-vdW-DF2": [0.0, 0.0, 0.0], "r²SCAN+rVV10": [0.0, 0.0, 0.0], "optB88-vdW": [0.0, 0.0, 0.0], "RPBE": [0.0, 0.0, 0.0], "range": [0.0, 0.0, 0.0], "range_without_RPBE": [0.0, 0.0, 0.0]}}}, "in_rev-vdW-DF2": {"apart": {"SiH2I2*": "I to 1 Co; Si to 1 Co and 1 Si; H to 1 Co; I to 1 Co and 1 Si", "I*": "I to 1 Co and 1 Si", "SiH2I*": "Si to 2 Co and 2 Si; H to 1 Co; I to 1 Co and 1 Si"}, "along_the_path": {"before": {"eV_against_the_top_on_the_structures_mesh": -0.07, "parting_I1–Si2_Å": 2.94, "bonded": "I to 1 Co and 1 Si; Si to 1 Co and 1 Si; H to 1 Co; I to 1 Co"}, "top": {"eV_against_the_top_on_the_structures_mesh": 0.0, "parting_I1–Si2_Å": 3.36, "bonded": "I to 1 Co and 1 Si; Si to 1 Co and 1 Si; H to 1 Co; I to 1 Co"}, "after": {"eV_against_the_top_on_the_structures_mesh": -0.26, "parting_I1–Si2_Å": 4.41, "bonded": "I to 1 Co and 1 Si; Si to 1 Co and 1 Si; H to 1 Co; I to 1 Co"}}, "at_the_top": {"bonds_to_the_slab_Å": {"I1–Co(s)": [2.56], "I1–Si(s)": [3.0], "Si2–Co(s)": [2.16], "Si2–Si(s)": [2.58], "H4–Co(s)": [1.53], "I5–Co(s)": [2.59]}, "own_bonds_Å": {"Si2–H3": 1.49, "Si2–H4": 1.85, "Si2–I5": 2.63}, "bader_charge_e": -0.2, "bader_charges_e": {"I1": -0.29, "Si2": 1.27, "H3": -0.61, "H4": -0.27, "I5": -0.3}, "work_function_eV": {"clean": 4.79, "with_it": 4.8}, "d_band_centre_of_the_bonded_atoms_when_clean_eV": -1.05, "largest_move_of_a_slab_atom_Å": 0.19, "wavenumbers_cm-1": "32i 32 46 76 103 110 113 216 344 411 510 646 799 1801 2127", "structure_Å": "I1 0.00 0.00 2.52; Si2 1.80 -2.78 1.96; H3 2.11 -2.45 3.39; H4 3.46 -2.15 1.46; I5 0.36 -4.92 2.47; Si(s) 0.66 -1.53 0.02; Co(s) -0.28 0.58 0.04; Co(s) 2.89 -2.59 0.10; Co(s) -0.22 -5.63 0.05"}}, "doubts": ["Some of these results are doubtful; see the notes after them."], "notes_on_the_results": {"doubts": ["On PET-MAD the molecule broke as it landed in 35 of 112 tries, so it probably also has a faster way to split than this one."]}, "run_times": ["a search for a fragment's poses with the learned potential PET-MAD (101 atoms): 1,307 s on 16 vCPUs (AMD EPYC).", "a search for a step's saddles with the learned potential PET-MAD (101 atoms): 825 s on 16 vCPUs (AMD EPYC).", "rev-vdW-DF2 search for a saddle and its ends in our DFT code, with the learned potential PET-MAD choosing the steps, 2 runs (101 atoms): 378 to 2,548 s each on 16 vCPUs (AMD EPYC).", "rev-vdW-DF2 relaxation of a slab in our DFT code (96 atoms): 26 s on 16 vCPUs (AMD EPYC).", "rev-vdW-DF2 single point on a slab in our DFT code, with a search for lower electronic states, 3 runs (96 to 101 atoms): 18 to 659 s each on 16 vCPUs (AMD EPYC).", "r²SCAN+rVV10 single point on a slab in our DFT code, with a search for lower electronic states, 2 runs (96 to 101 atoms): 173 to 249 s each on 16 vCPUs (AMD EPYC).", "optB88-vdW single point on a slab in our DFT code, with a search for lower electronic states, 2 runs (96 to 101 atoms): 42 to 44 s each on 16 vCPUs (AMD EPYC).", "RPBE single point on a slab in our DFT code, with a search for lower electronic states, 2 runs (96 to 101 atoms): 36 to 65 s each on 16 vCPUs (AMD EPYC).", "searches for saddles and their ends with a learned potential, and not DFT (101 atoms): 9 s on one shared H100.", "rev-vdW-DF2 force constants of an adsorbate by finite differences in our DFT code (101 atoms): 709 s on 16 vCPUs (AMD EPYC)."]}